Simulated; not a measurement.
{"formula": "Ti2PtN", "space_group": "Cmcm", "property": "plasma frequency and Fermi velocity", "method": {"name": "r²SCAN", "program": "The DFT code and BoltzTraP2 26.3.1", "known_error": "In our tests on 28 metals, its plasma frequencies missed the measured ones by 13% in the median and were mostly too high, most of all in the magnets Fe and FeSn, at 1.7 and 2.6 times the measured."}, "notes": ["BoltzTraP2 interpolated the bands from 936 irreducible k-points. The sums over the Fermi surface are at 300 K, without spin–orbit coupling. The plasma frequency is Drude's, unscreened. All electrons are taken to have one mean free path λ, which isn't calculated. Correlations that make electrons heavier are left out."], "values": {"plasma_frequency_eV": 3.65, "rms_fermi_velocity_1e5_m_per_s": 3.83, "resistivity_times_mean_free_path_1e-16_ohm_m2": 14.9, "lowest_plasma_frequency_eV": 2.5, "highest_plasma_frequency_eV": 4.17, "resistivity_times_mean_free_path_along_best_axis_1e-16_ohm_m2": 12.0, "resistivity_times_mean_free_path_along_worst_axis_1e-16_ohm_m2": 27.7}, "structure": {"cell": {"a": 2.904, "b": 16.254, "c": 4.282}, "sites": [["Ti", "4c", 0, 0.1089, 0.25], ["Ti", "4c", 0, 0.2874, 0.25], ["Pt", "4c", 0, 0.4498, 0.25], ["N", "4c", 0, 0.6998, 0.25]], "relaxed_in": "r²SCAN", "starting_structure": "a calculated one from the Alexandria database"}, "ground_state": {"method": "r²SCAN", "program": "dft", "energy_above_hull_meV_per_atom": 22, "magnetic_order": "none"}, "notes_on_the_results": {"notes": ["The plasma frequency is 4.17 eV along a, 4.05 along c and 2.50 along b, with a root mean square of 3.65. On their own k-mesh, these sums have 0.44 states per eV and atom at the Fermi level.", "The resistivity times λ is 12.0 × 10⁻¹⁶ Ω m² along c, 12.3 along a and 27.7 along b, with a harmonic mean of 14.9."]}, "run_times": {"this_property": ["r²SCAN single point with band energies, 2 runs (8 atoms, 450 k-points): 11 s (bands at 330 k-points) and 16 s (bands at 170 k-points) on 4 vCPUs.", "r²SCAN single point with band energies, 2 runs (8 atoms, 450 k-points, bands at 320 k-points): 5 to 10 s each on 16 vCPUs (AMD EPYC).", "r²SCAN single point with band energies (8 atoms, 450 k-points, bands at 936 k-points): 3 s on one H100 GPU.", "BoltzTraP2, band interpolation and Boltzmann transport, 3 runs (8 atoms, 6 bands): from 4 s (170 irreducible k-points) to 7 s (936 irreducible k-points) on 4 vCPUs (AMD EPYC), summing to 16 s.", "Together these used 6.9 vCPU-minutes and 3 s of an H100."]}}